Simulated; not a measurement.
{"formula": "HfRu3B", "space_group": "Pm-3m", "property": "relaxed structure and formation energy", "method": {"name": "r²SCAN", "program": "dft", "known_error": "On alloys and other crystals with few anions or none in our tests, it missed measured formation enthalpies by 0.05 eV per atom and volumes by 1.5% on average. Its competing phases and elements may have used one too. Put on one zero, their energies agreed within 0.13 meV per atom in nine of ten, but about one magnetic run in fifty ended in another state."}, "notes": ["A learned potential took the relaxation's first steps, and DFT finished it. No distortion of lower symmetry was looked for, except any that an order of spins or orbitals brings, so the crystal may be unstable against one.", "The values with spin–orbit coupling rest on a further run, with no atom moved. All the others leave it out.", "The hull is built from a list of measured and predicted phases of these elements, in the same method. Most of those were relaxed by a learned potential and then loosely by DFT, which in a few left the potential's cell as it was.", "In our tests the cohesive energies of 22 transition metals missed by 0.4 eV per atom on average, and a compound carries its elements' errors in proportion.", "The states at the Fermi level are averaged over about 0.1 eV.", "The formation energy is relative to hcp Hf, hcp Ru and α-rhombohedral B.", "Our list of phases has no other structure of this formula, so none was compared."], "structure": {"cell": {"a": 4.091}, "sites": [["Hf", "1a", 0, 0, 0], ["Ru", "3c", 0, 0.5, 0.5], ["B", "1b", 0.5, 0.5, 0.5]], "relaxed_in": "r²SCAN", "before_relaxation": {"source": "a calculated one, made by putting other elements into a structure from the Materials Project or the Crystallography Open Database and relaxing it with the learned potential PET-OMat", "space_group": "Pm-3m", "cell": {"a": 4.11}, "sites": [["Hf", "1a", 0, 0, 0], ["Ru", "3c", 0, 0.5, 0.5], ["B", "1b", 0.5, 0.5, 0.5]]}}, "values": {"formation_energy_eV_per_atom": -0.518, "energy_above_hull_meV_per_atom": 19, "cohesive_energy_eV_per_atom": 6.81, "band_gap_eV": 0.0, "states_at_fermi_level_per_eV_per_atom": 0.4, "unenhanced_sommerfeld_coefficient_mJ_per_K2_per_mol_of_atoms": 0.95, "density_g_per_cm3": 11.95, "volume_Å3_per_atom": 13.69, "magnetic_order": "none", "formation_energy_with_spin_orbit_eV_per_atom": -0.517, "band_gap_with_spin_orbit_eV": 0.0, "states_at_fermi_level_with_spin_orbit_per_eV_per_atom": 0.41, "dimensions_of_bonding": 3, "is_polar": false, "nearest_neighbours_Å": {"Ru–B": 2.05, "Hf–Ru": 2.89}, "neighbours": {"Hf": "12 Ru at 2.89 Å [cuboctahedron]", "Ru": "2 B at 2.05 Å (180° apart), 4 Hf at 2.89 Å and 8 Ru at 2.89 Å", "B": "6 Ru at 2.05 Å [BRu₆ octahedron]"}, "lowest_mixture_of_other_formulas": [{"formula": "Hf3Ru5B2", "space_group": "P4/mbm", "share_of_atoms": 0.5, "formation_energy_eV_per_atom": -0.73, "structure_is_by_analogy": true}, {"formula": "Hf2Ru5B4", "space_group": "Pbam", "share_of_atoms": 0.275, "formation_energy_eV_per_atom": -0.624, "structure_is_by_analogy": true}, {"formula": "Ru", "share_of_atoms": 0.225}], "energy_above_that_mixture_meV_per_atom": 19}, "notes_on_the_results": {"notes": ["The relaxed crystal is itself among the listed phases, one from Alexandria.", "No lower state came from starting with parallel spins."]}, "run_times": {"relaxation_and_ground_state": ["The learned potential PET-MAD, first guess at the structure, which DFT may not use (5 atoms): 17 s on 4 vCPUs (Intel Xeon).", "r²SCAN single point, 5 runs (5 atoms): from 5 s to 10 s (both of those: 500 k-points, spin-polarised, light settings) on 4 vCPUs (AMD EPYC), summing to 37 s.", "r²SCAN relaxation (5 atoms, 9×9×9 k-mesh, 3 steps): 8 s on 4 vCPUs (AMD EPYC).", "r²SCAN single point with band energies (5 atoms, 686 k-points, bands at 140 k-points): 9 s on 4 vCPUs (AMD EPYC).", "r²SCAN single point with density of states (5 atoms, 256 k-points, 2,048-point k-mesh for the density of states): 10 s on 4 vCPUs (AMD EPYC).", "r²SCAN+SOC single point with density of states (5 atoms, 256 k-points, 2,048-point k-mesh for the density of states): 20 s on 4 vCPUs (AMD EPYC).", "Together these used 6.7 vCPU-minutes."]}}